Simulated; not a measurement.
{"series": "Sharp joins of Al and rock-salt TaN", "what_changes": "their faces or their orientation, and with those the strains of the match", "about": "These values are gathered from the members' own records, and the series may have further members that aren't given here. A pair of members is compared in the methods that have both. The methods disagree on it if two put it in opposite orders, each by more than any stated margin, and it's otherwise too close to tell if one is within that margin. Signs are counted likewise. A percentage is null where the mean size is within the margin. Agreement between methods doesn't show that they're right.", "quantities": [{"quantity": "the specific resistance at 300 K, in fΩ m²"}, {"quantity": "the work of adhesion (the least, where several interfaces were parted), in J/m²", "methods_and_checks": ["Plane-wave DFT, at 0 K, with the other methods as single points. Works of adhesion missed our lab check, on 12 similar pairs, nearly all with Cu. Clean cells at 0 K differed from the measurements, most of which were made hot, by 99% of their size on average (10 too high)."], "members": [{"member": "N-terminated rock-salt TaN(111) | Al(111)", "note": "13:16 cells of TaN:Al, with their closest rows of metal atoms 14° apart and strains of up to 0.4%. At the TaN's face with the upper Al, the outer N atoms have slipped sideways, to lie nearly over the next N plane's, as in WC-type TaN. Its work is counted to the lower of two forms of the bare TaN, rebuilt or as cut, and so needn't be that of a quick cleavage. No cut within the TaN was tried, and one may be weaker.", "r²SCAN": 1.56, "PBEsol": 1.76, "RPBE": 1.0}, {"member": "Ta-terminated rock-salt TaN(111) | Al(111)", "note": "13:16 cells of TaN:Al, with their closest rows of metal atoms 14° apart and strains of up to 0.4%. These values are for the TaN's ideal Ta face. The lowest form that we found with N moved out from beneath such a face (5 N, where each plane has 13 sites) is 0.40 J/m² lower in r²SCAN (11% of that interface's work). Parting that form where it has such N takes 2.52 J/m² in r²SCAN, counted to bare TaN that keeps the moved N, and not to the ideal bare face, which mostly lies higher.", "r²SCAN": 3.58, "PBEsol": 3.61, "RPBE": 3.02}], "agreement": {"margin": 0.05, "all methods": {"on_each_member's_sign": {"agree": 2, "disagree": 0}, "on_each_pair's_order": {"agree": 1, "disagree": 0}}, "PBEsol against r²SCAN": {"on_each_member's_sign": {"agree": 2, "disagree": 0}, "on_each_pair's_order": {"agree": 1, "disagree": 0}, "mean_difference": 0.115, "mean_absolute_difference_as_percent_of_the_mean_size": 4.5, "mean_absolute_difference_in_changes_between_members_as_percent_of_their_mean_size": 8.4}, "RPBE against r²SCAN": {"on_each_member's_sign": {"agree": 2, "disagree": 0}, "on_each_pair's_order": {"agree": 1, "disagree": 0}, "mean_difference": -0.56, "mean_absolute_difference_as_percent_of_the_mean_size": 21.8, "mean_absolute_difference_in_changes_between_members_as_percent_of_their_mean_size": 0.0}}}]}